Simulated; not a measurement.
{"series": "Core levels after a step on bare Ta(110): HY dissociates at a bond to H", "what_changes": "the molecule HY", "about": "These values are gathered from the members' own records, and the series may have further members that aren't given here. A pair of members is compared in the methods that have both. The methods disagree on it if two put it in opposite orders, each by more than any stated margin, and it's otherwise too close to tell if one is within that margin. Signs are counted likewise. A percentage is null where the mean size is within the margin. Agreement between methods doesn't show that they're right.", "quantities": [{"quantity": "N 1s binding energy from the Fermi level, in eV", "methods_and_checks": ["Plane-wave PAW DFT in VASP 6.6.1, as the difference of total energies with and without a core hole, corrected on a surface for the hole's periodic images. Each functional takes the same structure, which r²SCAN+rVV10 in our DFT code relaxed, mostly from a learned potential's proposal. Each element's binding energies are tied to one measured line, so the functionals' agreement on their size shows little, and it's their changes between members that test them. The runs have a frozen core, and on our test molecules r²SCAN's 2p shifts of Al, Si, P and S were on average 6 to 7% larger than all-electron PySCF's, by up to 0.6 eV, and some metals' were off by as large a share or more. A small shift whose initial- and final-state parts nearly cancel can be off by a larger one. A member with unlike atoms of an element gives the sort that its note names. Unless the quantity names an element, that atom can be of another element from one member to the next, as the one that binds comes first. Outside metals each face has its own zero, its vacuum level, so a change of binding energy between faces includes that of their potentials, and spectra wouldn't show it as it stands. Members can differ in their site and coverage, and their own records have the known errors."], "members": [{"member": "NH₃", "note": "1s of N in NH2, bonded to 2 H, and to 3 Ta of the surface", "r²SCAN": 398.56, "RPBE": 398.57, "PBEsol": 398.65}, {"member": "N₂H₄", "note": "1s of N in H3N2, bonded to H and N, and to 2 Ta of the surface", "r²SCAN": 399.22, "RPBE": 399.23, "PBEsol": 399.34}], "agreement": {"margin": 0.1, "all methods": {"on_each_member's_sign": {"agree": 2, "disagree": 0}, "on_each_pair's_order": {"agree": 1, "disagree": 0}}, "RPBE against r²SCAN": {"on_each_member's_sign": {"agree": 2, "disagree": 0}, "on_each_pair's_order": {"agree": 1, "disagree": 0}, "mean_difference": 0.01, "mean_absolute_difference_as_percent_of_the_mean_size": 0.0, "mean_absolute_difference_in_changes_between_members_as_percent_of_their_mean_size": 0.0}, "PBEsol against r²SCAN": {"on_each_member's_sign": {"agree": 2, "disagree": 0}, "on_each_pair's_order": {"agree": 1, "disagree": 0}, "mean_difference": 0.105, "mean_absolute_difference_as_percent_of_the_mean_size": 0.0, "mean_absolute_difference_in_changes_between_members_as_percent_of_their_mean_size": 4.5}}}, {"quantity": "shift from the substrate's own line, of a surface atom that the species has changed, in eV", "methods_and_checks": ["Plane-wave PAW DFT in VASP 6.6.1, as the difference of total energies with and without a core hole, corrected on a surface for the hole's periodic images. Each functional takes the same structure, which r²SCAN+rVV10 in our DFT code relaxed, mostly from a learned potential's proposal. Each element's binding energies are tied to one measured line, so the functionals' agreement on their size shows little, and it's their changes between members that test them. The runs have a frozen core, and on our test molecules r²SCAN's 2p shifts of Al, Si, P and S were on average 6 to 7% larger than all-electron PySCF's, by up to 0.6 eV, and some metals' were off by as large a share or more. A small shift whose initial- and final-state parts nearly cancel can be off by a larger one. A member with unlike atoms of an element gives the sort that its note names. Unless the quantity names an element, that atom can be of another element from one member to the next, as the one that binds comes first. Outside metals each face has its own zero, its vacuum level, so a change of binding energy between faces includes that of their potentials, and spectra wouldn't show it as it stands. Members can differ in their site and coverage, and their own records have the known errors."], "members": [{"member": "NH₃", "note": "4f7/2 of surface Ta bonded to 10 Ta, and to N of the species", "r²SCAN": 0.51, "RPBE": 0.48, "PBEsol": 0.48}, {"member": "N₂H₄", "note": "4f7/2 of surface Ta bonded to 10 Ta, and to N of the species", "r²SCAN": 0.46, "RPBE": 0.42, "PBEsol": 0.42}], "agreement": {"margin": 0.1, "all methods": {"on_each_member's_sign": {"agree": 2, "disagree": 0}, "on_each_pair's_order": {"agree": 0, "disagree": 0, "too_close_to_tell": 1}}, "RPBE against r²SCAN": {"on_each_member's_sign": {"agree": 2, "disagree": 0}, "on_each_pair's_order": {"agree": 0, "disagree": 0, "too_close_to_tell": 1}, "mean_difference": -0.035, "mean_absolute_difference_as_percent_of_the_mean_size": 7.2, "mean_absolute_difference_in_changes_between_members_as_percent_of_their_mean_size": null}, "PBEsol against r²SCAN": {"on_each_member's_sign": {"agree": 2, "disagree": 0}, "on_each_pair's_order": {"agree": 0, "disagree": 0, "too_close_to_tell": 1}, "mean_difference": -0.035, "mean_absolute_difference_as_percent_of_the_mean_size": 7.2, "mean_absolute_difference_in_changes_between_members_as_percent_of_their_mean_size": null}}}]}